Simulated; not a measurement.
{"formula": "V2Cr2Al", "space_group": "R-3m", "property": "magnetic ordering temperature, exchange couplings and magnons", "method": {"name": "r²SCAN linear response, with a classical Monte Carlo", "program": "The DFT code and UppASD 6.0.2"}, "notes": ["The spins are turned slightly, with all the electrons free to relax, and the energy is mapped on E = −Σ J e·e over pairs of unit vectors, so a positive J favours parallel spins.", "The Curie–Weiss temperature is much rougher than an ordering temperature, and can have the wrong sign where couplings compete.", "A coupling's neighbours are the number of such pairs that an atom of its first site has, on average.", "The remaining notes are on the crystal's structure and ground state.", "r²SCAN puts the magnetic metals Cr, Fe and Co too low in energy beside many of their compounds, so one that has been made can seem unstable, most of all where that element is among its competing phases.", "r²SCAN can give a metal moments that are too large, or that the real one lacks, and can choose the wrong order."], "caution": "Some of these results are doubtful; see the notes after them.", "structure": {"cell": {"a": 4.239, "c": 13}, "sites": [["V", "6c", 0, 0, 0.2092], ["Cr", "6c", 0, 0, 0.4076], ["Al", "3a", 0, 0, 0]], "relaxed_in": "r²SCAN", "starting_structure": "a calculated one from the Alexandria database"}, "values": {"neel_temperature_K": 1150, "mean_field_temperature_K": 1770, "curie_weiss_temperature_K": -2180, "model_keeps_the_order": true, "magnon_bandwidth_meV": 527, "fastest_magnon_speed_km_per_s": 120, "slowest_magnon_speed_km_per_s": 78, "mean_spins_with_what_they_induce_μB": {"V": 1.6, "Cr": 2.26}, "chief_couplings": [{"pair": "Cr–Cr", "distance_Å": 2.4, "neighbours": 1, "spins": "opposed", "J_meV": -177.2}, {"pair": "Cr–Cr", "distance_Å": 3.12, "neighbours": 3, "spins": "parallel", "J_meV": -34.2}, {"pair": "V–Cr", "distance_Å": 2.53, "neighbours": 3, "spins": "opposed", "J_meV": -94.0}, {"pair": "V–Cr", "distance_Å": 2.58, "neighbours": 1, "spins": "opposed", "J_meV": -85.8}, {"pair": "V–Cr", "distance_Å": 3.01, "neighbours": 3, "spins": "parallel", "J_meV": -25.4}, {"pair": "V–V", "distance_Å": 2.69, "neighbours": 3, "spins": "opposed", "J_meV": -51.5}]}, "ground_state": {"method": "r²SCAN", "program": "dft", "energy_above_hull_meV_per_atom": 82, "magnetic_order": "antiferromagnetic"}, "notes_on_the_results": {"notes": ["The state that began with all its spins parallel has lost its moments, and lies 56 meV per spin above this order in r²SCAN, which is far less than parallel spins do in the model. So its spins don't follow the model, and none of these values can be relied on.", "In this calculation it is a metal.", "All of one atom's couplings add up to: V +411, Cr +495 meV. In such a sum each counts as positive where it favours this order. The model fades them out between 12 and 24 Å, and each sum is of the faded ones, though the chief couplings are given whole. Couplings that aren't listed change these sums markedly. In the model, parallel spins lie 512 meV per spin above this order, with the structure held.", "In the model this order is stable against every small turn, so no spiral, canting or other order lies lower.", "Couplings that oppose this order cancel 39% of those that favour it. The Monte Carlo's figure is sensitive to errors in that share.", "The magnons are from linear spin-wave theory without anisotropy. The higher magnons would be broadened by the electrons' spin flips.", "The response is on a k-mesh of 784 points, with a smearing of 0.1 eV.", "A metal's distant couplings converge slowly. In our test on 142 metals of up to 16 atoms, by the force theorem, a k-mesh 1.5 times as fine, with the couplings faded out by 36 Å, changed the mean-field temperature by a median 1%. It changed those stiffnesses and magnon speeds that we would give as values by a median 3%, and one in ten by over 14%, and it reversed the order's stability against small turns in 9 of the metals."]}, "run_times": {"this_property": ["r²SCAN single point (10 atoms, 121 k-points, spin-polarised, light settings): 8 s on 4 vCPUs (AMD EPYC).", "r²SCAN single point with exchange couplings (10 atoms, 784 k-points, spin-polarised): 27 min on 4 vCPUs (Intel Xeon).", "UppASD, classical Heisenberg Monte Carlo temperature scan with the model's ground state and spin waves (8 spins and 13,766 couplings per cell, supercells of some thousands of spins): 18 min on 4 vCPUs (AMD EPYC).", "Together these used 3.0 vCPU-hours."]}}